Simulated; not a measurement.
{"formula": "BiNbO4", "space_group": "Cmc2_1", "property": "elastic stiffness", "method": {"name": "r²SCAN, from the stresses under small strains with the atoms relaxed, at 0 K", "program": "dft", "known_error": "In our tests of r²SCAN on semiconductors and insulators without moments, the bulk modulus was typically 6% from the measured one (167 crystals), and the shear modulus 4%, mostly too high (57)."}, "notes": ["The values leave out spin–orbit coupling.", "The remaining notes are on the crystal's structure and ground state.", "With spin–orbit coupling a gap in r²SCAN is usually too narrow, so it needn't be nearer the real one than the gap without."], "caution": "Some of these results are doubtful; see the notes after them.", "values": {"bulk_modulus_GPa": null, "shear_modulus_GPa": null, "young_modulus_GPa": null, "poisson_ratio": null, "elastically_stable": null, "elastic_constants_GPa": null, "density_g_per_cm3": 7.28}, "measured": ["Measured on BiNbO4 (phase not stated): density 7.297 g/cm³ (from XRD lattice parameters)."], "structure": {"cell": {"a": 3.915, "b": 15.106, "c": 5.645}, "sites": [["Bi", "4a", 0, 0.1923, 0], ["Nb", "4a", 0, 0.4177, 0.0444], ["O", "4a", 0, 0.0933, 0.582], ["O", "4a", 0, 0.3009, 0.276], ["O", "4a", 0, 0.3241, 0.806], ["O", "4a", 0, 0.4805, 0.3622]], "relaxed_in": "r²SCAN", "starting_structure": "a calculated one from the Open Quantum Materials Database"}, "ground_state": {"method": "r²SCAN", "program": "dft", "energy_above_hull_meV_per_atom": 25, "magnetic_order": "none"}, "notes_on_the_results": {"notes": ["Two cells with opposite strains lie on average 1.80 meV per atom lower than they would if their stress were linear in the strain, so the stresses give no reliable elastic constants. That happens where the structure is a shallow saddle at 0 K, so that a small strain of either sign tips its atoms off their places.", "A linear fit to the stresses all the same gives, in GPa, C₁₁ = 342, C₁₂ = 50.4, C₁₃ = 84.3, C₂₂ = 122, C₂₃ = 17.8, C₃₃ = 126, C₄₄ = 48.8, C₅₅ = 65.6, C₆₆ = 24.9 (atoms relaxed under strains of about 1%, x along a and y in the plane of a and b). Hill's mean of those gives a bulk modulus of 85.2 GPa and a shear modulus of 51.2 GPa. These numbers may be far off, and don't count as results.", "The remaining notes are on the crystal's structure and ground state.", "The crystal lies 25 meV per atom above another structure of this formula, a measured one (COD 1532718) in space group Pnna.", "Without spin–orbit coupling, a wide gap in r²SCAN of an oxide of Bi is typically within about 10% of the measured edge of absorption."]}, "run_times": {"this_property": ["r²SCAN relaxation in a fixed cell for the elastic constants, 7 runs (12 atoms, 135 k-points): from 31 s (5 steps) to 3.0 min (19 steps) on 16 vCPUs (AMD EPYC), summing to 14 min."]}}